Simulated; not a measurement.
{"series": "The Si vacancy on Ti5Si3 (Mn5Si3 type)", "what_changes": "the face", "about": "These values are gathered from the members' own records, and the series may have further members that aren't given here. A pair of members is compared in the methods that have both. The methods disagree on it if two put it in opposite orders, each by more than any stated margin, and it's otherwise too close to tell if one is within that margin. Signs are counted likewise. A percentage is null where the mean size is within the margin. Agreement between methods doesn't show that they're right.", "quantities": [{"quantity": "its migration barrier in the easiest direction, in eV", "methods_and_checks": ["Plane-wave DFT, on the structures of each member's meta-GGA, which began from a learned potential's search. PBEsol and RPBE are single points. A migration barrier is the highest saddle of the lowest route found on which the defect advances without end, over the lowest form that has the same atoms, which needn't lie on that route. The faces are bare and relaxed, and are ideal cuts unless a note says otherwise. A plane's energy here is the mean of an ideal cut's two sides, so a single face of another plane can be lower. This method missed its lab check. The main method differed from 11 measured barriers of a metal's own adatom, on faces of Al, Cu, Ir, Rh and W, by 22% on average (9 too high), and gave no value for 1 more. Our limit for passing is 20%. Vacancies, formation energies and compounds' faces are unchecked."], "members": [{"member": "(0001)"}, {"member": "(10-10)"}, {"member": "(10-11)"}]}, {"quantity": "its activation energy in the easiest direction, with its effective formation from the bulk at the exact composition, in eV", "methods_and_checks": ["Plane-wave DFT, on the structures of each member's meta-GGA, which began from a learned potential's search. PBEsol and RPBE are single points. A migration barrier is the highest saddle of the lowest route found on which the defect advances without end, over the lowest form that has the same atoms, which needn't lie on that route. The faces are bare and relaxed, and are ideal cuts unless a note says otherwise. A plane's energy here is the mean of an ideal cut's two sides, so a single face of another plane can be lower. This method missed its lab check. The main method differed from 11 measured barriers of a metal's own adatom, on faces of Al, Cu, Ir, Rh and W, by 22% on average (9 too high), and gave no value for 1 more. Our limit for passing is 20%. Vacancies, formation energies and compounds' faces are unchecked."], "members": [{"member": "(0001)"}, {"member": "(10-10)"}, {"member": "(10-11)"}]}]}